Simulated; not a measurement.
{"material": "amorphous Hf₂Nd₂O₇ on Si", "family": "amorphous insulators on silicon, germanium and other cubic channels", "design": {"channel": "Si", "host": "Hf", "guest": "Nd", "share": 0.5, "nitrogen": 0}, "what": "one cell of amorphous Hf₂Nd₂O₇", "formula": "Hf18Nd18O63", "method": "Quenched from the melt with the learned potential PET-MAD, which also gave the vibrations, and relaxed with its cell in r²SCAN (our DFT code). The gap with vibrations is from one snapshot, so its difference from the gap at rest is noisy. A gap is at Γ. It passes over one filled level for every 20 anions, and up to as many empty ones that are spread over fewer than ten atoms. The optical permittivity is from r²SCAN in VASP.", "check_against_measurements": {"summary": "This method failed its check, against internal photoemission from one group on 12 channels and photoemission from seven groups on silicon. Between channels, a change in the insulator's conduction edge over the channel's valence edge was 0.68 eV off (root mean square), where 0.5 was allowed and predicting no change gives 0.70. A change of insulator was 0.69 eV off for electrons, against 0.64, and 0.87 for holes, against 0.92. Without silica, both were about twice as far off as predicting no change. Against internal photoemission, the conduction edges of insulators other than silica lay 0.5 eV too low on silicon, on average, and 0.5 eV too high on germanium. Barriers for holes were 0.7 eV too high on average, and Al₂O₃'s and HfO₂'s on silicon 0.9 to 2.3 eV too high. Nine of the alloy channels weren't compared, SiGe among them. The channel's gap, which the barrier for electrons subtracts, is unchecked, as are the density, the permittivity and the bonds.", "properties": {}}, "known_limit": "Where our DFT code holds a lanthanide's 4f shell in the core, it uses pslibrary's PAW files with an added f projector. That projector was set by agreement with VASP, so a repeat in VASP isn't wholly independent.", "caveats": ["The learned potential treated Nd as La. DFT has Nd with its 4f shell in the core, so the edges leave out any 4f levels.", "By our own rule, a cell is partly crystallised if its cations' strongest Bragg peak is over half a perfect crystal's. Glassy ones have 0.15 to 0.4 of it, and some lie between.", "The hybrid's gaps of these glasses can miss those of real films by about 2 eV either way. Silica's is 9.9 eV against a measured 8.9 (Afanas'ev and Stesmans, 2000)."], "quench_ps": 14.1, "partly_crystallised": false, "density_g_cm3": 7.758, "optical_permittivity_zz": 4.059, "gap_ev": {"r2scan": 4.081, "hse06": 5.042, "dielectric_dependent_pbe0": 5.75, "dielectric_dependent_pbe0_with_vibrations": 5.485}, "cations": {"Hf": {"anions_around": 6.0, "median_bond_angstrom": 2.081}, "Nd": {"anions_around": 7.056, "median_bond_angstrom": 2.435}}, "largest_force_left_ev_angstrom": 0.029, "structure_from_learned_potential": {"lattice_angstrom": [[11.444, 0.0, 0.0], [0.0, 11.444, 0.0], [0.0, 0.0, 11.444]], "sites_fractional": [["O", 0.6203, 0.49, 0.6221], ["Nd", 0.6219, 0.7652, 0.3415], ["O", 0.8443, 0.7613, 0.0369], ["O", 0.5311, 0.1802, 0.4568], ["Nd", 0.4702, 0.4927, 0.2367], ["Nd", 0.4296, 0.7925, 0.0287], ["O", 0.2224, 0.1711, 0.1898], ["Nd", 0.1863, 0.4767, 0.3373], ["O", 0.6348, 0.8659, 0.9358], ["O", 0.0424, 0.0069, 0.0418], ["Hf", 0.3973, 0.9104, 0.5158], ["O", 0.2303, 0.8579, 0.892], ["O", 0.5031, 0.9537, 0.358], ["O", 0.2816, 0.4593, 0.1466], ["O", 0.4389, 0.0034, 0.026], ["Hf", 0.8725, 0.6022, 0.4156], ["Hf", 0.8902, 0.3885, 0.9298], ["Hf", 0.5414, 0.1316, 0.6261], ["O", 0.542, 0.6813, 0.1646], ["Hf", 0.6345, 0.2748, 0.1386], ["O", 0.9916, 0.972, 0.3904], ["O", 0.1755, 0.4057, 0.74], ["Nd", 0.89, 0.3515, 0.2349], ["Hf", 0.8132, 0.1584, 0.6877], ["O", 0.3548, 0.3873, 0.8953], ["O", 0.7484, 0.9365, 0.3499], ["O", 0.564, 0.2154, 0.9766], ["O", 0.4766, 0.2789, 0.2231], ["O", 0.2008, 0.251, 0.5612], ["Nd", 0.645, 0.3646, 0.4489], ["Nd", 0.3631, 0.2775, 0.0496], ["O", 0.4344, 0.2766, 0.6751], ["Hf", 0.6428, 0.078, 0.3624], ["O", 0.2652, 0.9669, 0.4052], ["O", 0.9744, 0.1639, 0.209], ["O", 0.4387, 0.8448, 0.8253], ["O", 0.7716, 0.7227, 0.4939], ["O", 0.3761, 0.5408, 0.6788], ["O", 0.7368, 0.4815, 0.8796], ["Nd", 0.545, 0.3839, 0.8241], ["Nd", 0.0973, 0.2127, 0.7484], ["Hf", 0.3534, 0.702, 0.7572], ["Hf", 0.9521, 0.6717, 0.1472], ["O", 0.1798, 0.5092, 0.5332], ["O", 0.8035, 0.6594, 0.2563], ["O", 0.3607, 0.6391, 0.9201], ["Nd", 0.7798, 0.588, 0.7067], ["O", 0.2146, 0.1622, 0.9368], ["Hf", 0.8288, 0.8761, 0.8996], ["Nd", 0.201, 0.5104, 0.9504], ["O", 0.9984, 0.8438, 0.8628], ["O", 0.7911, 0.3019, 0.0527], ["O", 0.4363, 0.7398, 0.4599], ["O", 0.6754, 0.4275, 0.2288], ["O", 0.0455, 0.327, 0.0046], ["O", 0.9427, 0.5804, 0.5791], ["O", 0.0196, 0.8314, 0.1958], ["Nd", 0.1195, 0.8281, 0.3836], ["Hf", 0.3062, 0.3813, 0.6078], ["O", 0.3961, 0.4482, 0.461], ["O", 0.8285, 0.4394, 0.4193], ["O", 0.7558, 0.7783, 0.7638], ["Hf", 0.1167, 0.8514, 0.7302], ["O", 0.0257, 0.6192, 0.318], ["O", 0.5623, 0.0453, 0.7988], ["O", 0.0637, 0.3399, 0.3438], ["O", 0.9037, 0.5123, 0.0786], ["Hf", 0.5961, 0.864, 0.7506], ["Nd", 0.0888, 0.1554, 0.4227], ["O", 0.2635, 0.8688, 0.1431], ["O", 0.8975, 0.2557, 0.8105], ["O", 0.6641, 0.2527, 0.6918], ["O", 0.0309, 0.824, 0.5807], ["O", 0.8116, 0.997, 0.7481], ["Nd", 0.8468, 0.9146, 0.5396], ["O", 0.5282, 0.707, 0.6836], ["Hf", 0.0831, 0.5422, 0.6751], ["O", 0.1688, 0.6666, 0.76], ["Nd", 0.8811, 0.9884, 0.1902], ["O", 0.7261, 0.0976, 0.5334], ["O", 0.9592, 0.1588, 0.5921], ["O", 0.5479, 0.4309, 0.0478], ["O", 0.7309, 0.22, 0.3013], ["O", 0.588, 0.5667, 0.3992], ["Nd", 0.3352, 0.0292, 0.8254], ["Hf", 0.0946, 0.1693, 0.0736], ["Nd", 0.3675, 0.0336, 0.228], ["Hf", 0.491, 0.5898, 0.5459], ["O", 0.7894, 0.0175, 0.9985], ["Hf", 0.6101, 0.043, 0.9852], ["O", 0.1474, 0.0197, 0.7267], ["O", 0.5711, 0.9328, 0.588], ["O", 0.6198, 0.0799, 0.1683], ["O", 0.9668, 0.5036, 0.809], ["O", 0.3833, 0.0496, 0.6242], ["Hf", 0.1257, 0.851, 0.0324], ["O", 0.2855, 0.8252, 0.6367], ["Nd", 0.696, 0.5711, 0.0682], ["O", 0.1017, 0.6742, 0.0472]]}, "structure_after_r2scan": {"lattice_angstrom": [[11.626, 0.231, 0.033], [0.231, 11.501, 0.2], [0.033, 0.2, 10.92]], "sites_fractional": [["O", 0.6235, 0.4858, 0.6261], ["Nd", 0.6194, 0.7653, 0.3382], ["O", 0.8369, 0.727, 0.0056], ["O", 0.5402, 0.1848, 0.4587], ["Nd", 0.4696, 0.49, 0.232], ["Nd", 0.4168, 0.789, 0.0362], ["O", 0.2301, 0.1769, 0.1973], ["Nd", 0.174, 0.4809, 0.3317], ["O", 0.6386, 0.8606, 0.9359], ["O", 0.0548, 0.016, 0.049], ["Hf", 0.3947, 0.9145, 0.5154], ["O", 0.2305, 0.8598, 0.8972], ["O", 0.4955, 0.9604, 0.352], ["O", 0.2846, 0.4529, 0.1497], ["O", 0.4398, 0.997, 0.0336], ["Hf", 0.8623, 0.597, 0.4121], ["Hf", 0.8912, 0.3892, 0.9263], ["Hf", 0.5375, 0.1372, 0.6346], ["O", 0.54, 0.6804, 0.1605], ["Hf", 0.6402, 0.276, 0.1324], ["O", 0.985, 0.9769, 0.3917], ["O", 0.1697, 0.4151, 0.7442], ["Nd", 0.8851, 0.3446, 0.2434], ["Hf", 0.8237, 0.1597, 0.6753], ["O", 0.3574, 0.3908, 0.8942], ["O", 0.7449, 0.9281, 0.3438], ["O", 0.5633, 0.213, 0.9699], ["O", 0.4883, 0.2863, 0.2271], ["O", 0.2056, 0.2623, 0.5605], ["Nd", 0.646, 0.3625, 0.4487], ["Nd", 0.3712, 0.2756, 0.0537], ["O", 0.4359, 0.2793, 0.6796], ["Hf", 0.6411, 0.0743, 0.3619], ["O", 0.2527, 0.9627, 0.4072], ["O", 0.9867, 0.1683, 0.2179], ["O", 0.4355, 0.8404, 0.8303], ["O", 0.7569, 0.714, 0.4949], ["O", 0.3788, 0.5412, 0.6845], ["O", 0.7361, 0.4816, 0.8786], ["Nd", 0.5498, 0.3871, 0.8227], ["Nd", 0.0962, 0.2246, 0.7456], ["Hf", 0.3529, 0.6999, 0.7631], ["Hf", 0.9454, 0.6652, 0.1368], ["O", 0.1826, 0.5254, 0.5316], ["O", 0.7935, 0.6609, 0.2481], ["O", 0.3551, 0.6379, 0.9335], ["Nd", 0.7755, 0.5933, 0.7046], ["O", 0.228, 0.165, 0.9367], ["Hf", 0.8292, 0.8716, 0.8925], ["Nd", 0.2027, 0.5079, 0.9498], ["O", 0.0041, 0.848, 0.8771], ["O", 0.7999, 0.2919, 0.0521], ["O", 0.4479, 0.7466, 0.4661], ["O", 0.6797, 0.425, 0.2283], ["O", 0.0535, 0.3283, 0.9915], ["O", 0.9375, 0.5887, 0.5776], ["O", 0.9937, 0.8317, 0.1852], ["Nd", 0.1061, 0.8296, 0.3796], ["Hf", 0.3047, 0.3888, 0.6117], ["O", 0.3969, 0.4543, 0.4578], ["O", 0.8259, 0.4344, 0.4286], ["O", 0.7606, 0.7904, 0.742], ["Hf", 0.119, 0.86, 0.7325], ["O", 0.0171, 0.6219, 0.3196], ["O", 0.5585, 0.0384, 0.8007], ["O", 0.0616, 0.3426, 0.3418], ["O", 0.9027, 0.4998, 0.0894], ["Hf", 0.5902, 0.8552, 0.7509], ["Nd", 0.0957, 0.156, 0.4212], ["O", 0.2533, 0.854, 0.1592], ["O", 0.9014, 0.2612, 0.8026], ["O", 0.6674, 0.2477, 0.6864], ["O", 0.0314, 0.8174, 0.5843], ["O", 0.8406, 0.9991, 0.7423], ["Nd", 0.8373, 0.9013, 0.5428], ["O", 0.5347, 0.6963, 0.6968], ["Hf", 0.0798, 0.5584, 0.6752], ["O", 0.1712, 0.6695, 0.7681], ["Nd", 0.8818, 0.008, 0.196], ["O", 0.7407, 0.0874, 0.528], ["O", 0.9686, 0.18, 0.5813], ["O", 0.5538, 0.4306, 0.0398], ["O", 0.7363, 0.2129, 0.3017], ["O", 0.5856, 0.5632, 0.3928], ["Nd", 0.3302, 0.0242, 0.8266], ["Hf", 0.104, 0.1752, 0.0756], ["Nd", 0.3475, 0.0167, 0.2252], ["Hf", 0.4939, 0.5875, 0.5466], ["O", 0.7884, 0.004, 0.0007], ["Hf", 0.6083, 0.0359, 0.988], ["O", 0.1465, 0.0273, 0.7258], ["O", 0.5712, 0.9328, 0.5833], ["O", 0.6285, 0.0831, 0.1671], ["O", 0.9614, 0.5154, 0.8102], ["O", 0.3837, 0.0529, 0.623], ["Hf", 0.117, 0.849, 0.0364], ["O", 0.2844, 0.8307, 0.6412], ["Nd", 0.6974, 0.5717, 0.0704], ["O", 0.1021, 0.6687, 0.0549]]}, "run_times": ["r²SCAN and HSE06 on the channel's crystal in our DFT code (8 atoms): 26 s on 16 vCPUs (Intel Xeon).", "melt, quench and vibrations of the glass with PET-MAD, 6 runs (99 atoms): 936 to 2,551 s each on 4 vCPUs (AMD EPYC, Intel Xeon).", "r²SCAN relaxation of the glass in our DFT code, 6 runs (99 atoms): 188 to 785 s each on 16 vCPUs (AMD EPYC, Intel Xeon).", "levels of the glass in our DFT code, once with HSE06 and twice with dielectric-dependent PBE0, 6 runs (99 atoms): 411 to 823 s each on 16 vCPUs (AMD EPYC, Intel Xeon).", "melt and quench of the insulator on the channel with PET-MAD, 10 runs (214 atoms): 956 to 1,427 s each on 16 vCPUs (AMD EPYC).", "r²SCAN relaxation of the stack in our DFT code, 10 runs (214 atoms): 167 to 447 s each on 16 vCPUs (AMD EPYC, Intel Xeon)."]}